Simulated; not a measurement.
{"formula": "MnN", "space_group": "P6_3/mmc", "property": "magnetic ground state among collinear orders", "method": {"name": "r²SCAN", "program": "dft", "known_error": "On metals of V to Ni other than oxides and halides in our tests, it told rightly whether a magnet has a net moment or is an antiferromagnet in 82 of 96, made strong magnets' net moments 14% too large on average, and gave moments to 13 of 22 that have no magnetic order. Its competing phases and elements may have used any of our builds. Put on one zero, their energies agreed within 0.13 meV per atom in nine of ten, but about one magnetic run in fifty ended in another state."}, "notes": ["The moments are spins alone, and a site's is that within a sphere whose radius is about 0.4 of its atom's shortest bond.", "Plain r²SCAN's moments in the antiferromagnetic metals that we tested were about right where the measured ones are large, but 1 to 2 μB too high where those are about 2 μB or less. Plain r²SCAN also gives moments, small or large, to many metals that have no magnetic order.", "r²SCAN's large moments on Mn made several metals' volumes over 5% too large in our tests."], "caution": "Some of these results are doubtful; see the notes after them.", "values": {"magnetic_order": "antiferromagnetic", "kind_of_order_is_decided_in_this_method": true, "net_moment_μB_per_formula_unit": 0.0, "site_moments_μB": {"Mn": [3.19, -3.19]}, "list_of_orders": [{"order": "the ground state's order (spins opposed in all of the Mn–Mn pairs at 2.48 Å, 2/3 at 2.88 Å, 1/3 at 3.80 Å, none at 4.97 Å and 1/3 at 4.98 Å)", "energy_meV_per_magnetic_atom": -8.9}, {"order": "spins opposed in half of the Mn–Mn pairs at 2.48 Å, none at 2.88 Å, half at 3.80 Å, all at 4.97 Å and none at 4.98 Å", "energy_meV_per_magnetic_atom": -4.0}, {"order": "parallel spins", "energy_meV_per_magnetic_atom": 0}, {"order": "spins opposed in all of the Mn–Mn pairs at 2.48 Å, 2/3 at 2.88 Å, 1/3 at 3.80 Å, none at 4.97 Å and 2/3 at 4.98 Å", "energy_meV_per_magnetic_atom": 0.4}]}, "structure": {"cell": {"a": 2.899, "c": 5.076}, "sites": [["Mn", "2a", 0, 0, 0], ["N", "2c", "1/3", "2/3", 0.25]], "relaxed_in": "r²SCAN", "starting_structure": "a guess, made by putting other elements into a known structure and scaling its cell"}, "ground_state": {"method": "r²SCAN", "program": "dft", "energy_above_hull_meV_per_atom": 126}, "notes_on_the_results": {"notes": ["By their coarse meshes of k-points, the list's energies can be several meV off.", "The crystal lies 126 meV per atom above another structure of this formula, one from the Materials Project in space group Fm-3m.", "Spins are opposed in all of the Mn–Mn pairs at 2.54 Å and in 2/3 at 2.90 Å.", "This is the lowest state found from ten collinear starts. The list's distances and energies, per Mn, are from rougher runs with fewer k-points, on the structure relaxed from parallel spins. With the two compared states relaxed and with the full k-points, this state lies 41 meV per Mn below parallel spins. The list leaves out further states, from +15.0 up.", "By our own fit to the orders' energies, the couplings compete. So a non-collinear order, which this search leaves out, is likely to be lower on the undistorted crystal, although this order's distortion can make up for that.", "In its magnetic order, a distortion shifts atoms by up to 0.05 Å, which is averaged out in the structure that is given. Before that averaging, Mn has 6 N (2 at 2.07, 2 at 2.09 and 2 at 2.15 Å)."]}}